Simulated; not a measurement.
{"formula": "Sc3Cu3Ge2Si", "space_group": "P-62m", "property": "relaxed structure and formation energy", "method": {"name": "r²SCAN", "program": "dft", "known_error": "On alloys and other crystals with few anions or none in our tests, it missed measured formation enthalpies by 0.05 eV per atom and volumes by 1.5% on average. Its competing phases and elements may have used one too. Put on one zero, their energies agreed within 0.13 meV per atom in nine of ten, but about one magnetic run in fifty ended in another state."}, "notes": ["A learned potential took the relaxation's first steps, and DFT finished it. No distortion of lower symmetry was looked for, except any that an order of spins or orbitals brings, so the crystal may be unstable against one.", "The hull is built from a list of measured and predicted phases of these elements, in the same method. Most of those were relaxed by a learned potential and then loosely by DFT, which in a few left the potential's cell as it was.", "In our tests the cohesive energies of 22 transition metals missed by 0.4 eV per atom on average, and a compound carries its elements' errors in proportion.", "The states at the Fermi level are averaged over about 0.1 eV.", "Our list of phases has no other structure of this formula, so none was compared."], "structure": {"cell": {"a": 6.47, "c": 3.931}, "sites": [["Sc", "3f", 0.4272, 0, 0], ["Cu", "3g", 0.7644, 0, 0.5], ["Ge", "2d", "1/3", "2/3", 0.5], ["Si", "1a", 0, 0, 0]], "relaxed_in": "r²SCAN", "before_relaxation": {"source": "a calculated one from the Open Quantum Materials Database", "space_group": "P-62m", "cell": {"a": 6.52, "c": 3.941}, "sites": [["Sc", "3f", 0.4249, 0, 0], ["Cu", "3g", 0.7629, 0, 0.5], ["Ge", "2d", "1/3", "2/3", 0.5], ["Si", "1a", 0, 0, 0]]}}, "values": {"formation_energy_eV_per_atom": -0.712, "energy_above_hull_meV_per_atom": 0, "cohesive_energy_eV_per_atom": 4.73, "band_gap_eV": 0.0, "states_at_fermi_level_per_eV_per_atom": 0.15, "unenhanced_sommerfeld_coefficient_mJ_per_K2_per_mol_of_atoms": 0.36, "density_g_per_cm3": 5.81, "volume_Å3_per_atom": 15.84, "magnetic_order": "none", "dimensions_of_bonding": 3, "is_polar": false, "nearest_neighbours_Å": {"Cu–Si": 2.49, "Cu–Ge": 2.53, "Sc–Ge": 2.75}, "neighbours": {"Sc": "4 Ge at 2.75 Å, 1 Si at 2.76 Å, 6 Cu (2 at 2.94 and 4 at 3.10 Å) and 4 Sc at 3.34 Å", "Cu": "2 Si at 2.49 Å, 2 Ge at 2.53 Å, 2 Cu at 2.64 Å and 6 Sc (2 at 2.94 and 4 at 3.10 Å)", "Ge": "3 Cu at 2.53 Å and 6 Sc at 2.75 Å", "Si": "6 Cu at 2.49 Å and 3 Sc at 2.76 Å"}, "shortest_distances_of_other_pairs_Å": {"Ge–Ge": 3.74, "Si–Si": 3.93}, "lowest_mixture_of_other_formulas": [{"formula": "ScCuGe", "space_group": "P6_3mc", "share_of_atoms": 0.667, "formation_energy_eV_per_atom": -0.708, "structure_is_by_analogy": true}, {"formula": "ScCuSi", "space_group": "P-62m", "share_of_atoms": 0.333, "formation_energy_eV_per_atom": -0.696, "structure_is_from": "the Materials Project"}], "energy_above_that_mixture_meV_per_atom": -8}, "notes_on_the_results": {"notes": ["The formation energy is relative to hcp Sc (ferromagnetic in r²SCAN, unlike the real metal; the moments lower it by about 40 meV per atom), fcc Cu, diamond Ge and diamond Si.", "The relaxed crystal is itself among the listed phases, one from OQMD.", "No lower state came from starting with parallel spins.", "It has no gap, as the valence and conduction bands overlap, by at least 0.50 eV."]}, "run_times": {"relaxation_and_ground_state": ["The learned potential PET-MAD, first guess at the structure, which DFT may not use (9 atoms): 11 s on 4 vCPUs (AMD EPYC).", "r²SCAN single point, 5 runs (9 atoms): from 12 s (324 k-points, light settings) to 21 s (832 k-points) on 4 vCPUs (AMD EPYC), summing to 88 s.", "r²SCAN relaxation (9 atoms, 360 k-points, 5 steps): 25 s on 4 vCPUs (AMD EPYC).", "r²SCAN single point with band energies, 2 runs (9 atoms, 360 k-points): 18 s (bands at 21 k-points) and 44 s (bands at 144 k-points) on 4 vCPUs (AMD EPYC).", "r²SCAN single point with band energies (9 atoms, 360 k-points, bands at 430 k-points): 22 s on 16 vCPUs (AMD EPYC).", "Together these used 18 vCPU-minutes."]}}